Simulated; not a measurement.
{"stack_from_the_bottom_up": "Si-terminated NiSi2(111) | about 7.5 F atoms per nm² | Si-terminated NiSi2(111)", "subject": "The electrical resistance and the adhesion of a join that holds foreign atoms, such as an etch, a precursor or the air leaves, as at the floor of a via in a chip's wiring.", "series": ["Conductors on both sides of about 7.5 F atoms per nm² (what changes is the conductor)", "About 7.5 foreign atoms per nm² between two crystals of Si-terminated NiSi2(111) (what changes is their element)"], "method": {"structure": "Plane-wave PAW r²SCAN in our DFT code, at 0 K, with a smooth cutoff centred on 570 eV and no spin–orbit coupling. The slab has 128 atoms and 63 Å², with vacuum beyond it and a dipole correction. Its crystals share one plane lattice, at which each bulk was relaxed along the normal. Each lead's outer planes keep that bulk's spacing, and the upper ones move as one block. The rest was relaxed with 14 k-points in the plane and 0.2 eV of Gaussian smearing, without spin.", "search": "The learned potentials PET-MAD-XS and PET-MAD proposed forms, in 2,340 relaxations and short anneals. Those varied each crystal's translation and twin, the foreign atoms' places, those of a compound's unlike atoms, and the number of each lead's atoms at its face (by whole formula units), which come from or go to its bulk. The first, independent searches ended 0.00, 0.01, 0.09 and 0.11 J/m² over PET-MAD's lowest, and others went on from their forms, so a lower one may well exist. r²SCAN relaxed 14 forms, and the lowest that kept both leads' crystals whole is given, whose start PET-MAD had put 0.03 J/m² over its own. The faces, their orientation and the repeat were chosen, and the foreign atoms were kept at the join and from forming a gas's molecules, so their loss wasn't tried.", "resistance": "Landauer transmission at zero bias between two semi-infinite perfect crystals, from plane-wave PAW DFT in our DFT code, in r²SCAN, PBEsol and LAK (the meta-GGA of Lebeda, Aschebrock and Kümmel), all on one structure. The junction's potential comes from a slab of 218 atoms, with about 15 Å or more of each crystal, k-points that span 38 Å or more, a Gaussian smearing of 0.1 eV and no search for lower electronic states. Each crystal's potential comes from a bulk run of its own. The plane waves fade out smoothly around 570 eV in r²SCAN, 510 eV in PBEsol and 570 eV in LAK. The conductance per area, G, is averaged over the electrons' energies at 300 K, with the atoms at rest, and is summed over 997 inequivalent k-points in r²SCAN, which the program refined. With G₁ and G₂ the perfect crystals' ballistic conductances, the specific resistance is 1/G − (1/G₁ + 1/G₂)/2, a formula that takes the arriving electrons' directions to be randomised. 1 fΩ m² is 10⁻¹⁵ Ω m².", "adhesion": "The work of separation is the least that was found for a cut at the join, with the foreign atoms free to take any place on either face, so a fast crack may need more. The leads' atoms only relax after each such move, though that can rebuild a face. None comes from or goes to the bulk on parting, so the faces keep any vacancies of the join. The potentials relaxed 689 partings, and r²SCAN their best 6. Those came from two independent searches, whose works differed by 0.17 J/m² (43.3%). They tried other places for the foreign atoms only in cuts that ran among them or within about a plane of the nearest, though then from any depth, and only relaxed the other cuts. Each half keeps the stack's plane lattice, and was shaken and relaxed by r²SCAN, with no other search for reconstructions. The energies are single points with 28 k-points and 0.15 eV of smearing, extrapolated to none, each with a search for lower electronic states, which tries other magnetic orders in r²SCAN only. PBEsol and RPBE use r²SCAN's structures, scaled evenly to their own mean volume of the two leads."}, "checks_and_errors": {"resistance": "This method missed its lab check. On sharp joins of 27 pairs of elemental metals, the main method differed from the resistances measured in cold, mostly sputtered multilayers by a factor of 1.8 on average, with 16 too high, and several off by over threefold. A magnet counted by a quarter of the sum of its two spins' resistances. Without the 4 pairs that mix most in those samples the mean factor was 1.6. Where two pairs' measurements differ by over 75%, it ordered them rightly 83% of the time. Through a layer of h-BN it was many orders of magnitude under the one measurement, whose transferred sheet may not have been in clean contact. We found no usable measurement for a conducting liner, a residue or a compound's join. As a second code, SIESTA with TBtrans repeated 88 of our smaller junctions in PBEsol, on the same structures and by the same formula. Of those, 53 had a liner or residue, and 81 were drawn at random. It gave no result on 2 more. It hadn't finished 2 more. Our DFT code's whole resistance differed from SIESTA's by a median 1.9%, and by at most 17%.", "adhesion": "Works of adhesion missed our lab check, on 12 similar pairs, nearly all with Cu. Clean cells at 0 K differed from the measurements, most of which were made hot, by 99% of their size on average (10 too high).", "our_tests_of_these_stacks": "In 12 stacks, longer leads with refined k-points moved the resistance by under 4%, but by 9% through graphene. In eight, denser k-points moved the work by under 1%. The structure is far less sure. Nearly tied forms have differed twofold in resistance. In ten such joins a repeat of 1.6 to 2 times the area, with nearly the same amount, changed the resistance by a median 11% and by up to 33%. It changed the work by a median 11% and by up to 43%, except that the weakest join's doubled. Those changes include any misses of the searches. In 12 drawn at random, a search of twice the effort from another seed ended over 0.01 J/m² lower twice and higher twice, by up to 0.09 J/m² (about 4% of a typical work). ", "limits": "A join with foreign atoms is in the lowest form that was found with the conductors' faces free to rearrange, and not as a process would leave it. Leads of one conductor are aligned or twinned, so their clean join has no ordinary grain boundary and little or no resistance, whereas two conductors' has its own. The repeat is too small for wide islands. Semilocal functionals can make an oxide or a halide conduct too well."}, "layers_in_r²SCAN": {"lower NiSi2": {"crystal": "fluorite", "surface_cells": 5, "principal_strains_in_the_plane_percent": [0.0, 0.0], "strain_along_the_normal_percent": 0.0}, "F": {"atoms": {"F": 5}, "atoms_per_nm2": 8.0, "range_of_their_heights_A": 0.95}, "upper NiSi2": {"crystal": "fluorite", "surface_cells": 5, "principal_strains_in_the_plane_percent": [0.0, 0.0], "strain_along_the_normal_percent": 0.0, "least_angle_between_its_closest_rows_and_those_of_the_crystal_below_deg": 0, "orientation": "the lower lead's, turned by 180° about the normal"}, "the_conductor's_atoms_at_the_join_beyond_two_perfect_faces": 3}, "resistance": {"by_method": {"r²SCAN": {"specific_resistance_fOhm_m2": 12.7, "conductance_per_fOhm_m2": 0.06931, "perfect_crystal's_ballistic_conductance_per_fOhm_m2": 0.572, "percent_of_channels_reflected": 87.9, "program's_estimate_of_the_k_sum's_error_in_the_conductance_percent": 0.9}, "PBEsol": {"specific_resistance_fOhm_m2": 10.8, "conductance_per_fOhm_m2": 0.08072, "perfect_crystal's_ballistic_conductance_per_fOhm_m2": 0.611, "percent_of_channels_reflected": 86.8, "change_in_the_resistance_on_every_other_k_point_percent": -1.3}, "LAK": {"specific_resistance_fOhm_m2": 14.2, "conductance_per_fOhm_m2": 0.06257, "perfect_crystal's_ballistic_conductance_per_fOhm_m2": 0.552, "percent_of_channels_reflected": 88.7, "change_in_the_resistance_on_every_other_k_point_percent": -5.3}}, "range_across_methods_as_percent_of_their_mean": 27.3, "what_it_adds_to_a_via_of_10_by_10_nm_in_r²SCAN_ohm": 127}, "adhesion": {"the weakest cut": {"work_of_separation_J_m2": {"r²SCAN": 0.39, "PBEsol": 0.38, "RPBE": 0.03}, "F_atoms_on_each_half": {"lower": 3, "upper": 2}, "outer_layers_of_each_relaxed_half_ending_at_its_face": {"lower": "5 Si / 5 Ni / 5 Si / 2 F + 2 Si / 1 F", "upper": "5 Si / 5 Ni / 5 Si + 1 Ni / 2 F"}, "work_functions_of_the_parted_faces_in_r²SCAN_eV": {"lower half": 5.77, "upper half": 5.4}}}, "other_low_forms": [{"upper_lead's_orientation": "turned by 180° about the normal from the given form's", "r²SCAN_energy_over_the_given_form_J_m2": 0.018, "r²SCAN_specific_resistance_fOhm_m2": 12.1}, {"upper_lead's_orientation": "turned by 180° about the normal from the given form's", "r²SCAN_energy_over_the_given_form_J_m2": 0.047, "r²SCAN_specific_resistance_fOhm_m2": 9.93}], "with_copper_for_comparison": {"Cu(111) | about 7.5 F atoms per nm² | Cu(111)": {"specific_resistance_fOhm_m2": {"r²SCAN": 1.11, "PBEsol": 1.05, "LAK": 1.14}, "work_of_separation_J_m2": {"r²SCAN": 1.47, "PBEsol": 1.47, "RPBE": 0.62}, "notes": ["On parting, 1 Cu of the leads moved by over 1 Å (up to 2.7), and the work includes whatever that rebuilding gains."]}}, "bonds_and_charges_in_r²SCAN": {"F": {"its_atoms": {"F": {"atoms": 5, "mean_bader_charge_e": -0.89}}, "their_neighbours": {"F-F": {"shortest_A": 2.48}, "F-Si": {"shortest_A": 1.59, "within_2.02_A": {"for_each_atom": 1.0, "mean_A": 1.6}}, "F-Ni": {"shortest_A": 2.95}}, "the_leads'_atoms_within_its_range_of_heights": {"Si": {"atoms": 1, "mean_bader_charge_e": 0.07}}, "the_leads'_atoms_that_it_touches_beyond_that_range": {"Si": {"atoms": 5, "mean_bader_charge_e": 1.15}}}, "the leads' deeper relaxed planes": {"lower NiSi2": {"Si": {"atoms": 15, "mean_bader_charge_e": 0.53}, "Ni": {"atoms": 5, "mean_bader_charge_e": -1.0}}, "upper NiSi2": {"Si": {"atoms": 15, "mean_bader_charge_e": 0.55}, "Ni": {"atoms": 5, "mean_bader_charge_e": -1.01}}}, "net_bader_charge_e_per_nm2": {"F": -7.1}}, "notes": ["From the bottom up, the repeat's layers of atoms around the F are 5 Si / 5 Ni / 5 Si / 2 F + 2 Si / 3 F / 5 Si + 1 Ni (over 0.6 Å) / 5 Ni + 5 Si (over 0.9 Å), with 0.7, 0.8, 1.5, 0.9, 1.4 and 1.3 Å between their mean heights. The plane there that the fewest bonds between the leads' atoms cross has 28% as many as in the lower crystal, counting a bond as fading from 2.4 to 2.68 Å.", "A small or negative work, as in RPBE, is unsure, since these methods have no long-range dispersion and only r²SCAN relaxed the gap."], "structure": {"about": "The relaxed slab. Its first 30 atoms and its next 30 are perfect crystal, which the lower and the upper lead continue.", "cell_A": [[6.5966, 0.0, 0.0], [-3.2983, 9.5214, 0.0], [0.0, 0.0, 40.0]], "atoms_A": [["Si", 2.199, 7.617, 11.164], ["Si", 5.497, 1.904, 11.164], ["Si", -1.099, 5.713, 11.164], ["Si", 2.199, 0.0, 11.164], ["Si", 2.199, 3.809, 11.164], ["Ni", 1.099, 5.713, 10.387], ["Ni", 4.398, 0.0, 10.387], ["Ni", 4.398, 3.809, 10.387], ["Ni", -2.199, 7.617, 10.387], ["Ni", 1.099, 1.904, 10.387], ["Si", 3.298, 5.713, 9.61], ["Si", 0.0, 0.0, 9.61], ["Si", 0.0, 3.809, 9.61], ["Si", 0.0, 7.617, 9.61], ["Si", 3.298, 1.904, 9.61], ["Si", 4.398, 0.0, 8.055], ["Si", 4.398, 3.809, 8.055], ["Si", -2.199, 7.617, 8.055], ["Si", 1.099, 1.904, 8.055], ["Si", 1.099, 5.713, 8.055], ["Ni", 0.0, 7.617, 7.277], ["Ni", 3.298, 1.904, 7.277], ["Ni", 3.298, 5.713, 7.277], ["Ni", 0.0, 0.0, 7.277], ["Ni", 0.0, 3.809, 7.277], ["Si", 2.199, 7.617, 6.5], ["Si", 5.497, 1.904, 6.5], ["Si", -1.099, 5.713, 6.5], ["Si", 2.199, 0.0, 6.5], ["Si", 2.199, 3.809, 6.5], ["Si", -2.284, 7.627, 27.51], ["Si", 4.313, 3.819, 27.51], ["Si", 4.313, 0.01, 27.51], ["Si", 1.015, 5.723, 27.51], ["Si", 1.015, 1.915, 27.51], ["Ni", -0.085, 7.627, 28.288], ["Ni", -0.085, 3.819, 28.288], ["Ni", 6.512, 0.01, 28.288], ["Ni", 3.214, 5.723, 28.288], ["Ni", 3.214, 1.915, 28.288], ["Si", -1.184, 5.723, 29.065], ["Si", 5.412, 1.915, 29.065], ["Si", 2.114, 7.627, 29.065], ["Si", 2.114, 3.819, 29.065], ["Si", 2.114, 0.01, 29.065], ["Si", 6.512, 0.01, 30.62], ["Si", 3.214, 5.723, 30.62], ["Si", 3.214, 1.915, 30.62], ["Si", -0.085, 7.627, 30.62], ["Si", -0.085, 3.819, 30.62], ["Ni", 2.114, 0.01, 31.397], ["Ni", -1.184, 5.723, 31.397], ["Ni", 5.412, 1.915, 31.397], ["Ni", 2.114, 7.627, 31.397], ["Ni", 2.114, 3.819, 31.397], ["Si", -2.284, 7.627, 32.175], ["Si", 4.313, 3.819, 32.175], ["Si", 4.313, 0.01, 32.175], ["Si", 1.015, 5.723, 32.175], ["Si", 1.015, 1.915, 32.175], ["Si", 4.383, 3.712, 17.452], ["Si", -2.178, 7.668, 17.323], ["Si", 1.15, 1.878, 17.365], ["Si", 1.064, 5.778, 17.416], ["Si", 4.428, 0.004, 17.28], ["Ni", 3.324, 1.913, 16.471], ["Ni", 3.274, 5.704, 16.659], ["Ni", 0.043, 0.024, 16.466], ["Ni", -0.03, 3.852, 16.636], ["Ni", 0.014, 7.596, 16.502], ["Si", 5.541, 1.915, 15.866], ["Si", -1.139, 5.712, 15.893], ["Si", 2.245, -0.004, 15.867], ["Si", 2.182, 3.81, 15.852], ["Si", 2.227, 7.632, 15.899], ["Si", 3.297, 5.709, 14.337], ["Si", 0.019, 0.007, 14.239], ["Si", -0.005, 3.826, 14.318], ["Si", 0.005, 7.607, 14.264], ["Si", 3.315, 1.908, 14.239], ["Ni", 2.189, 3.826, 13.495], ["Ni", 2.217, 7.605, 13.489], ["Ni", 5.521, 1.926, 13.468], ["Ni", -1.119, 5.705, 13.492], ["Ni", 2.223, -0.005, 13.454], ["Si", 4.392, 3.814, 12.721], ["Si", -2.191, 7.615, 12.725], ["Si", 1.116, 1.907, 12.724], ["Si", 1.09, 5.72, 12.728], ["Si", 4.424, 0.001, 12.737], ["Si", -0.038, 3.806, 21.087], ["Si", 6.559, 0.053, 21.378], ["Si", 3.196, 5.83, 21.192], ["Si", 3.181, 1.864, 21.209], ["Si", -0.064, 7.631, 21.398], ["Ni", 2.125, 3.825, 22.113], ["Ni", 2.133, -0.009, 22.269], ["Ni", -1.184, 5.703, 22.154], ["Ni", 5.392, 1.977, 22.112], ["Ni", 2.158, 7.655, 22.159], ["Si", 1.018, 1.937, 22.735], ["Si", -2.258, 7.609, 22.778], ["Si", 4.297, 3.857, 22.98], ["Si", 4.336, 0.048, 22.727], ["Si", 1.03, 5.719, 22.726], ["Si", -1.18, 5.709, 24.4], ["Si", 5.407, 1.936, 24.366], ["Si", 2.135, 7.627, 24.397], ["Si", 2.115, 3.822, 24.376], ["Si", 2.127, 0.009, 24.466], ["Ni", 1.018, 5.721, 25.175], ["Ni", 1.007, 1.931, 25.182], ["Ni", -2.268, 7.606, 25.217], ["Ni", 4.297, 3.822, 25.263], ["Ni", 4.343, 0.021, 25.199], ["Si", -0.084, 3.824, 25.947], ["Si", 6.528, 0.008, 25.931], ["Si", 3.203, 5.731, 25.95], ["Si", 3.208, 1.908, 25.941], ["Si", -0.063, 7.633, 25.928], ["F", 0.065, 7.397, 19.82], ["F", 1.19, 9.475, 18.87], ["F", -2.263, 7.641, 18.923], ["F", 2.677, 1.415, 19.743], ["Si", 2.951, 4.871, 18.975], ["Si", 0.849, 3.744, 18.86], ["Ni", 4.287, 3.865, 20.749], ["F", 0.155, 0.322, 19.816]]}, "run_times": ["r²SCAN relaxation of a bulk crystal, in our DFT code (3 atoms): 7 s on 16 vCPUs (Intel Xeon 6975P-C).", "r²SCAN relaxation of the bulk crystals on their common plane lattice, in our DFT code (3 atoms): 23 s on 16 vCPUs (Intel Xeon).", "search for the stack's forms with the learned potentials PET-MAD-XS and PET-MAD, 7 runs (128 atoms): 1,576 to 5,254 s each on 16 vCPUs (AMD EPYC, Intel Xeon).", "r²SCAN relaxation of the stack, in our DFT code, 14 runs (125 to 131 atoms): 337 to 1,010 s each on 16 vCPUs (AMD EPYC, Intel Xeon).", "r²SCAN single point of a strained bulk crystal, in our DFT code (3 atoms): 9 s on 16 vCPUs (AMD EPYC).", "r²SCAN single point, in our DFT code, 3 runs (128 atoms): 1,266 to 2,216 s each on 32 vCPUs (Intel Xeon).", "search for the weakest cut with the learned potentials PET-MAD-XS and PET-MAD, 2 runs (128 atoms): 456 to 656 s each on 16 vCPUs (AMD EPYC).", "r²SCAN relaxation of one of the parted halves, in our DFT code, 12 runs (62 to 66 atoms): 119 to 444 s each on 16 vCPUs (AMD EPYC, Intel Xeon).", "r²SCAN single point, in our DFT code, 2 runs (63 to 65 atoms): 630 to 1,638 s each on 16 vCPUs (AMD EPYC, Intel Xeon).", "PBEsol relaxation of a bulk crystal, in our DFT code (3 atoms): 7 s on 16 vCPUs (AMD EPYC).", "PBEsol single point, in our DFT code, 2 runs (63 to 65 atoms): 313 to 358 s each on 16 vCPUs (AMD EPYC, AMD EPYC 9R45).", "RPBE relaxation of a bulk crystal, in our DFT code (3 atoms): 9 s on 16 vCPUs (Intel Xeon).", "RPBE single point, in our DFT code, 2 runs (63 to 65 atoms): 284 to 1,097 s each on 16 vCPUs (AMD EPYC, Intel Xeon).", "PBEsol single point, in our DFT code (128 atoms): 32 s on one H100.", "RPBE single point, in our DFT code (128 atoms): 29 s on one H100.", "r²SCAN transmission in our DFT code, 4 runs (218 atoms): 89 to 390 s each on one H100.", "PBEsol transmission in our DFT code (218 atoms): 73 s on one H100.", "LAK transmission in our DFT code (218 atoms): 92 s on one H100."]}